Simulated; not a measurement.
{"formula": "SrCN2", "space_group": "Pnma", "property": "band gap under pressure", "method": {"name": "r²SCAN, from cells of slightly less and more volume with the shape and atoms relaxed, at 0 K", "program": "dft", "known_error": "In our tests of r²SCAN on nine mostly stiff crystals without moments, the gap's dE/d ln V was on average 1.0 eV from the measured one and its dE/dP 7 meV per GPa, though a soft crystal's error per GPa can be many times that."}, "notes": ["The remaining notes are on the crystal's structure and ground state.", "The gap in r²SCAN is typically 20 to 30% too narrow, by our tests."], "values": {"gap_slope_with_pressure_meV_per_GPa": 65.8, "gap_slope_with_log_volume_eV": -3.71, "least_direct_gap_slope_with_log_volume_eV": -5.0, "hydrostatic_bulk_modulus_GPa": 56.4}, "structure": {"cell": {"a": 12.448, "b": 3.966, "c": 5.401}, "sites": [["Sr", "4c", 0.1308, 0.25, 0.1131], ["C", "4c", 0.377, 0.25, 0.1143], ["N", "4c", 0.3274, 0.25, 0.9168], ["N", "4c", 0.4234, 0.25, 0.3151]], "relaxed_in": "r²SCAN", "starting_structure": "a calculated one from the Materials Project"}, "ground_state": {"method": "r²SCAN", "program": "dft", "energy_above_hull_meV_per_atom": 0, "band_gap_eV": 4.01, "magnetic_order": "none"}, "notes_on_the_results": {"notes": ["With 2% less and more volume (steps of 0.02 in ln V), and the shape and atoms relaxed, the pressure changes by +1.17 and −1.08 GPa, which is a bulk modulus of 56.4 GPa. Each 1% of volume changes a by 0.30%, b by 0.40% and c by 0.30%.", "The r²SCAN gap changes by +75 meV when squeezed and by −74 meV when stretched, so dE/d ln V is −3.71 eV and dE/dP is 65.8 meV per GPa.", "The least direct gap changes by +101 meV when squeezed and by −99 meV when stretched, so its dE/d ln V is −5.00 eV and its dE/dP is 88.6 meV per GPa."]}, "run_times": {"this_property": ["r²SCAN relaxation in a fixed cell, 8 runs (16 atoms, 140 k-points): from 7 s (1 step) to 17 s (6 steps) on 16 vCPUs (AMD EPYC), summing to 92 s.", "r²SCAN single point with band energies, 3 runs (16 atoms, 40 k-points, bands at 33 k-points): 12 to 14 s each on 4 vCPUs (AMD EPYC), summing to 38 s.", "Together these used 27 vCPU-minutes."]}}